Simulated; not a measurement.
{"formula": "SrNbAsO6", "space_group": "P312", "property": "dielectric response", "method": {"name": "r²SCAN perturbation theory, at 0 K", "program": "dft", "known_error": "In our tests against measurements, in r²SCAN, electronic permittivities under 5, in transition metals' compounds, were typically 10% off (4 crystals), and static ones under 20 were 4% off (85, mostly measured at room temperature)."}, "notes": ["The indices and the reflectance, at normal incidence, hold well below the gap and above the vibrations, and the polarisability is by Clausius and Mossotti's relation. A single permittivity is a mean over directions, and the single index and the reflectance follow from the mean electronic permittivity. The principal indices are listed lowest first, and the birefringence is their spread.", "Tensors have x along a and y in the plane of a and b, and a Born tensor is that of the atom at its site's listed position, with a row for each direction of the field.", "The listed frequencies are harmonic, at Γ and transverse, with each degenerate set given once. Stability away from Γ wasn't calculated.", "The static permittivity is for a cell that keeps its shape, so it leaves out any part from a piezoelectric strain.", "The remaining notes are on the crystal's structure and ground state.", "The gap in r²SCAN is typically 20 to 30% too narrow, by our tests."], "structure": {"cell": {"a": 5.134, "c": 5.333}, "sites": [["Sr", "1a", 0, 0, 0], ["Nb", "1d", "1/3", "2/3", 0.5], ["As", "1f", "2/3", "1/3", 0.5], ["O", "6l", 0.3944, 0.0215, 0.3022]], "relaxed_in": "r²SCAN", "starting_structure": "a calculated one from the Alexandria database"}, "values": {"static_permittivity": 19.1, "electronic_permittivity": 3.79, "ionic_permittivity": 15.3, "refractive_index": 1.95, "principal_refractive_indices": [1.73, 2.046, 2.046], "birefringence": 0.316, "reflectance_below_the_gap": 0.103, "electronic_polarisability_Å3_per_formula_unit": 14.0, "static_permittivity_tensor": [[16.6, 0, 0], [0, 16.6, 0], [0, 0, 24.2]], "electronic_permittivity_tensor": [[4.19, 0, 0], [0, 4.19, 0], [0, 0, 2.99]], "born_charges_e": [{"site": "Sr", "mean": 2.71, "tensor": [[2.43, 0, 0], [0, 2.43, 0], [0, 0, 3.27]]}, {"site": "Nb", "mean": 5.59, "tensor": [[6.62, 0, 0], [0, 6.62, 0], [0, 0, 3.53]]}, {"site": "As", "mean": 4.57, "tensor": [[5.7, 0, 0], [0, 5.7, 0], [0, 0, 2.31]]}, {"site": "O", "mean": -2.15, "tensor": [[-1.59, 0.39, -0.44], [0.25, -3.33, 0.31], [-0.5, 0.23, -1.52]]}], "infrared_active_frequencies_cm-1": [47, 127, 152, 218, 261, 291, 361, 465, 482, 549, 555, 616, 663], "permittivity_that_each_adds": [5.97, 1.57, 0.61, 0.08, 0.07, 3.3, 0.81, 2.01, 0.4, 0.19, 0.08, 0.23, 0.02], "other_optical_frequencies_cm-1": [316, 671, 747], "highest_polar_longitudinal_frequency_cm-1": 732}, "ground_state": {"method": "r²SCAN", "program": "dft", "energy_above_hull_meV_per_atom": 71, "magnetic_order": "none"}, "notes_on_the_results": {"notes": ["Of the 15.3 that the ions add to the mean permittivity, 5.97 comes from the vibration at 47 cm⁻¹ (kinetic energy 40% As, 37% Nb and 16% O), 3.30 from that at 291 cm⁻¹ (63% O and 36% Nb) and 2.01 from that at 465 cm⁻¹ (93% O). The polar vibrations' mean frequency, weighted by what each adds and taken over inverse squares, is 73 cm⁻¹.", "The lowest optical vibration's kinetic energy is 40% As, 37% Nb and 16% O, and the highest one's 100% O."]}, "run_times": {"this_property": ["r²SCAN DFPT Γ-point phonons, permittivity and Born charges with their ground state (9 atoms, 150 k-points, further k-points of its own for the field's response): 33 s on 16 vCPUs (Intel Xeon)."]}}